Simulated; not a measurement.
{"formula": "Y2Rh5GeB2", "space_group": "P4/mbm", "property": "orbital make-up of the electronic states", "method": {"name": "r²SCAN, with Löwdin's projections of the states", "program": "our DFT code", "known_error": "In our tests on 61 crystals, our DFT code and VASP agreed within 0.05 eV on a centre and 1 point on a share nine times in ten, but another choice of orbitals often changes a share by 10 to 60% of itself, and typically moves a centre by 0.1 eV, or by 0.3 for an early metal's d and 0.7 for a metal's p."}, "notes": ["Our DFT code projects the states on free atoms' orbitals, made orthogonal by Löwdin's method, and our own script averages over energy, so counts and shares are approximate.", "A shell's centre is the mean energy of the middle 80% of its filled states, over all its element's atoms, and its marks are the means around their 10% and 90% points. Its count includes its share of the bonds, so a formally empty shell has one too.", "Energies are from the Fermi level, and states are counted down to −12 eV, or −17 for Y 4d, Ge 4s, Ge 4p and B 2p. A shell may have gaps between its marks, so its centre is a mean and needn't be a level. Weight in a distant band can pull a mark far out, and the centre too.", "Densities of states are of both spins, and are converged to about 5%, except beside narrow peaks and in dips. Those at the Fermi level are averaged over about 0.1 eV, so beside a steep edge they take in its tail.", "The rest of the states lies in shells that aren't named, such as most elements' outer s, or in no orbital, as between the atoms. Most metals' empty p shells aren't projected on, so their neighbours' counts and shares take in part of that weight.", "The d shell of Y is wide enough to take in part of the neighbours' states, so its weight in the filled states and at the Fermi level can be too high."], "structure": {"cell": {"a": 9.349, "c": 3.236}, "sites": [["Y", "4g", 0.1757, 0.6757, 0], ["Rh", "2c", 0, 0.5, 0.5], ["Rh", "8j", 0.0698, 0.2182, 0.5], ["Ge", "2a", 0, 0, 0], ["B", "4g", 0.3784, 0.8784, 0]], "relaxed_in": "r²SCAN", "starting_structure": "a calculated one from the Alexandria database"}, "values": {"filled_shells": {"Y 4d": {"electrons_per_atom": 2.0, "centre_eV": -3.45, "lower_mark_eV": -7.1, "upper_mark_eV": -1.0}, "Rh 4d": {"electrons_per_atom": 8.3, "centre_eV": -3.12, "lower_mark_eV": -5.3, "upper_mark_eV": -1.4}, "Ge 4s": {"electrons_per_atom": 1.4, "centre_eV": -9.52, "lower_mark_eV": -10.8, "upper_mark_eV": -5.7}, "Ge 4p": {"electrons_per_atom": 2.8, "centre_eV": -3.85, "lower_mark_eV": -6.1, "upper_mark_eV": -1.1}, "B 2p": {"electrons_per_atom": 2.4, "centre_eV": -4.23, "lower_mark_eV": -6.0, "upper_mark_eV": -1.3}}, "states_at_the_fermi_level_per_eV_per_atom": 0.19, "mean_states_per_eV_per_atom_in_ranges_from_the_fermi_level": {"−1.5 to 0 eV": 0.43, "−0.3 to 0 eV": 0.21, "0 to 0.3 eV": 0.22, "0 to 1.5 eV": 0.41}, "shares_at_the_fermi_level_percent": {"Rh 4d": 56, "Y 4d": 13, "B 2p": 10, "Ge 4p": 7, "Ge 4s": 3, "the rest": 10}, "states_at_the_fermi_level_per_eV_per_atom_of_its_element": {"Y 4d": 0.13, "Rh 4d": 0.21, "Ge 4s": 0.051, "Ge 4p": 0.14, "B 2p": 0.099}}, "ground_state": {"method": "r²SCAN", "program": "our DFT code", "energy_above_hull_meV_per_atom": 17, "magnetic_order": "none"}, "notes_on_the_results": {"notes": ["Within 1.5 eV of the Fermi level the density of states, per eV and atom and averaged over about 0.1 eV, is highest (0.90) at the lower end of that range. Within 1.5 eV of the Fermi level it is lowest (0.17) at −0.05 eV."]}, "run_times": {"this_property": ["Our DFT code, r²SCAN single point with density of states (20 atoms, 176 k-points, 980-point k-mesh for the density of states): 57 s on 16 vCPUs (Intel Xeon)."]}}